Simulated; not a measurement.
{"material": "P2₁3 CoSi(100) on I4₁md NbP(101)", "family": "joints between two conductors", "design": {"substrate": "NbP", "film": "CoSi", "fit": 1}, "method": "One abrupt interface between two stoichiometric slabs in vacuum, at 0 K, with the film strained to the substrate. Indices are on the axes of each space group's standard setting. Each crystal was relaxed beforehand in r²SCAN+rVV10 in VASP. The learned potential PET-MAD ranked its faces and endings, and with D3 chose the arrangement, and but for magnetic metals and some other magnets set the film's thinning and inner displacements and each slab's far face, which DFT holds as they are. r²SCAN+rVV10 in our DFT code (PAW, 480 eV, dipole correction) relaxed up to 6 Å on each side of the interface, and the same atoms of each slab alone, for up to three pairs of endings. The values are those of the pair with the highest work of separation less the cost of its two cuts, which is the potential's less what the bare slabs gain in DFT.", "check_against_measurements": {"summary": "The works were compared with published values for 30 pairs. The 6 pairs of solid elements, whose values rest on estimated surface energies, were 0.27 J/m² off (root mean square), but the 24 of a metal on a carbide, nitride or boride, mostly measured as liquid drops and then raised by 28% (the median by which the solid metals' calculated surface energies exceed their liquids' measured surface tensions), were 1.3 J/m² too high on average, and their differences hardly beat predicting none (1.15 against 1.26 J/m²). The work functions of 41 faces, nearly all of elements, were 0.31 eV off, and 0.11 eV too low on average. Works between other compounds, and the distance, are unchecked. About a fifth of the library was added after this comparison: most of its magnets, ordered alloys and semimetals, every crystal of over 24 atoms, and those with Pr, Nd or a noble gas.", "properties": {"work of separation": {"bar": "missed, with an error in a change of 1.18 J/m², against a bar of 0.45 and 1.44 for predicting no change", "least_change_taken_as_resolved": "1.45 J/m²"}, "contact potential": {"bar": "missed, with an error in a change of 0.41 eV, against a bar of 0.30 and 0.82 for predicting no change", "least_change_taken_as_resolved": "0.45 eV"}}}, "warnings": ["Nothing tests how far the two crystals would react in time, or whether this interface could be grown. Other faces, endings or oxygen contents can give very different values."], "substrate": {"formula": "NbP", "space_group": "I4_1md", "lattice_lengths_A": [3.334, 3.334, 11.399], "face": "(101)", "cells_in_the_ending": 1, "outer_planes_before_relaxing": "P, Nb at 0.5 Å, Nb at 1.3 Å, P at 2.4 Å", "on_the_relaxed_bare_face": "each element's outermost atom lies at a depth of 0.0 Å for P and 0.5 Å for Nb", "bare_work_function_eV": 4.5}, "film": {"formula": "CoSi", "space_group": "P2_13", "lattice_lengths_A": [4.376, 4.376, 4.376], "face": "(100)", "cells_in_the_ending": 1, "outer_planes_before_relaxing": "CoSi, CoSi at 0.9 Å, CoSi at 2.2 Å", "on_the_relaxed_bare_face": "each element's outermost atom lies at a depth of 0.0 Å for Si and 0.0 Å for Co", "note": "The lattice lengths are the unstrained crystal's, and the bare levels the strained film's.", "bare_work_function_eV": 4.6}, "fit": "3 cells of CoSi(100) on 3 of NbP(101), with [011] along [1-1-1], in 59.4 Å² and 120 atoms; the film is strained by +4.6% and −1.2% in the plane and −1.0% along its normal", "values": {"work_of_separation_J_per_m2": 3.19, "shortest_distance_across_A": 2.09, "contact_potential_eV": 0.1}, "standard_errors": {}, "definitions": {"work_of_separation_J_per_m2": "The energy to part the interface into two relaxed slabs, with the film still strained.", "shortest_distance_across_A": "The shortest distance between an atom of the substrate and one of the film.", "contact_potential_eV": "The film's work function less the substrate's, on the bare faces that join."}, "search": ["the learned potential PET-MAD, with D3's dispersion, relaxed 32 placings of 2 pairs of endings, and has a work of separation of 3.61 J/m² for this one", "NbP ends, before relaxing and in one cell of its face, in P, Nb at 0.5 Å, Nb at 1.3 Å, P at 2.4 Å", "CoSi ends, before relaxing and in one cell of its face, in CoSi, CoSi at 0.9 Å, CoSi at 2.2 Å", "CoSi is chiral, and the search may have laid it in either hand"], "other_endings": ["in the same DFT with NbP ending in P, P at 0.8 Å, Nb at 1.3 Å, Nb at 2.1 Å, which ranks 0.48 J/m² behind: contact potential −0.90 eV and work of separation 2.88 J/m², with a bare work function of 5.49 eV for NbP and Co–P nearest across (its joined cell's furthest atom, of Si, moved 0.54 Å)"], "bonding": "shortest distance across 2.09 Å (Co–P, the film's atom first); contacts within 1.17 times their covalent radii and 0.7 Å of both atoms' shortest: Co–P 5.1 per nm² at 2.09–2.29 Å, Si–P 3.4 per nm² at 2.32–2.33 Å, Co–Nb 6.7 per nm² at 2.55–3.08 Å, Si–Nb 15.2 per nm² at 2.63–3.20 Å", "structure": {"cell_A": [[1.667, 5.938, 0.0], [-10.003, 0.0, 0.0], [0.0, 0.0, 38.4]], "symbols": "P Nb Nb P P Nb Nb P P Nb Nb P P Nb Nb P P Nb Nb P P Nb Nb P P Nb Nb P P Nb Nb P P Nb Nb P P Nb Nb P P Nb Nb P P Nb Nb P Co Si Si Co Co Si Si Co Co Si Si Co Co Si Si Co Co Si Si Co Co Si Si Co Co Si Si Co Co Si Si Co Co Si Si Co Co Si Si Co Co Si Si Co Co Si Si Co Co Si Si Co Co Si Si Co Co Si Si Co Co Si Si Co Co Si Si Co Co Si Si Co", "substrate_atoms": 48, "positions_from_the_learned_potential_A": [[-5.01, 1.77, 6.73], [-6.67, 5.63, 7.93], [-6.67, 2.3, 8.58], [-5.0, 4.17, 9.08], [-5.0, 0.98, 9.97], [-6.67, 4.6, 11.0], [-6.67, 1.41, 11.81], [-5.0, 3.23, 12.33], [-5.0, 0.03, 13.13], [-6.67, 3.67, 14.2], [-6.67, 0.47, 14.99], [-5.0, 2.3, 15.5], [-6.66, 5.05, 16.35], [-6.64, 2.79, 17.37], [-5.0, 5.28, 18.26], [-5.0, 1.24, 18.32], [-1.68, 1.77, 6.73], [-3.33, 5.63, 7.93], [-3.33, 2.3, 8.58], [-1.67, 4.17, 9.08], [-1.67, 0.98, 9.97], [-3.33, 4.6, 11.0], [-3.33, 1.41, 11.81], [-1.67, 3.23, 12.33], [-1.67, 0.03, 13.13], [-3.33, 3.66, 14.19], [-3.33, 0.45, 15.0], [-1.66, 2.3, 15.53], [-3.37, 5.01, 16.3], [-3.34, 2.76, 17.37], [-1.63, 5.36, 18.1], [-1.73, 1.26, 18.61], [-8.35, 1.77, 6.73], [0.0, 5.63, 7.93], [-0.0, 2.3, 8.58], [-8.33, 4.17, 9.08], [-8.34, 0.98, 9.97], [0.0, 4.6, 11.0], [0.0, 1.41, 11.81], [-8.34, 3.23, 12.33], [-8.34, 0.03, 13.13], [0.0, 3.66, 14.19], [0.0, 0.46, 15.0], [-8.35, 2.31, 15.54], [0.04, 5.01, 16.31], [-0.04, 2.76, 17.41], [-8.34, 5.32, 18.23], [-8.32, 1.28, 18.39], [-6.04, 0.52, 31.61], [-3.93, 4.09, 31.67], [-6.36, 5.54, 31.0], [-2.06, 5.12, 30.82], [-4.51, 4.9, 29.55], [-2.59, 3.29, 29.56], [-2.5, 5.9, 28.75], [-4.52, 2.38, 28.68], [-5.99, 0.57, 27.44], [-4.02, 4.18, 27.4], [-6.35, 5.54, 26.59], [-2.09, 5.08, 26.55], [-4.52, 4.93, 25.29], [-2.6, 3.29, 25.24], [-2.47, 5.89, 24.4], [-4.52, 2.4, 24.39], [-5.93, 0.59, 23.16], [-3.97, 4.17, 23.06], [-6.35, 5.53, 22.38], [-2.08, 5.04, 22.16], [-4.6, 5.02, 21.04], [-2.77, 3.72, 19.95], [-4.45, 0.2, 20.3], [-4.73, 2.57, 20.05], [-8.26, 4.48, 31.61], [-7.82, 2.11, 31.67], [-0.24, 3.56, 31.0], [-5.95, 3.14, 30.82], [-8.4, 2.92, 29.55], [-6.48, 1.31, 29.56], [-6.39, 3.92, 28.75], [-8.41, 0.4, 28.68], [-8.21, 4.53, 27.44], [-7.91, 2.2, 27.4], [-0.23, 3.56, 26.59], [-5.98, 3.1, 26.55], [-8.41, 2.95, 25.29], [-6.49, 1.31, 25.24], [-6.38, 3.91, 24.44], [-8.42, 0.42, 24.42], [-8.22, 4.52, 23.19], [-7.91, 2.2, 23.13], [-0.29, 3.54, 22.24], [-5.99, 3.14, 22.26], [-8.37, 2.95, 21.09], [-6.56, 1.39, 20.96], [-6.54, 4.0, 20.06], [-8.45, 0.41, 20.31], [-2.15, 2.5, 31.61], [-1.71, 0.13, 31.67], [-4.13, 1.58, 31.0], [0.16, 1.16, 30.82], [-2.28, 0.95, 29.55], [1.3, 5.27, 29.56], [-0.27, 1.94, 28.75], [-0.63, 4.36, 28.68], [-2.1, 2.55, 27.44], [-1.79, 0.22, 27.4], [-4.12, 1.58, 26.59], [0.13, 1.12, 26.55], [-2.3, 0.97, 25.29], [1.29, 5.27, 25.24], [-0.28, 1.94, 24.44], [-0.65, 4.38, 24.37], [-2.1, 2.52, 23.17], [-1.86, 0.22, 23.02], [-4.07, 1.73, 22.21], [0.09, 1.12, 22.28], [-2.35, 0.91, 20.82], [1.3, 5.24, 20.95], [-0.21, 1.97, 20.17], [-0.46, 4.21, 20.06]], "relaxed_positions_A": [[-5.01, 1.77, 6.73], [-6.67, 5.63, 7.93], [-6.67, 2.3, 8.58], [-5.0, 4.17, 9.08], [-5.0, 0.98, 9.97], [-6.67, 4.6, 11.0], [-6.67, 1.41, 11.81], [-5.0, 3.23, 12.33], [-5.0, 0.03, 13.13], [-6.67, 3.66, 14.21], [-6.67, 0.46, 15.01], [-5.0, 2.3, 15.5], [-6.65, 5.02, 16.36], [-6.65, 2.75, 17.39], [-4.98, 5.28, 18.3], [-5.0, 1.26, 18.34], [-1.68, 1.77, 6.73], [-3.33, 5.63, 7.93], [-3.33, 2.3, 8.58], [-1.67, 4.17, 9.08], [-1.67, 0.98, 9.97], [-3.33, 4.6, 11.0], [-3.33, 1.41, 11.81], [-1.67, 3.23, 12.33], [-1.67, 0.03, 13.13], [-3.33, 3.66, 14.19], [-3.33, 0.45, 15.0], [-1.66, 2.29, 15.53], [-3.36, 5.0, 16.32], [-3.33, 2.74, 17.37], [-1.65, 5.36, 18.13], [-1.71, 1.23, 18.62], [-8.35, 1.77, 6.73], [0.0, 5.63, 7.93], [0.0, 2.3, 8.58], [-8.33, 4.17, 9.08], [-8.34, 0.98, 9.97], [0.0, 4.6, 11.0], [0.0, 1.41, 11.81], [-8.34, 3.23, 12.33], [-8.34, 0.03, 13.13], [-0.0, 3.66, 14.19], [0.0, 0.46, 15.02], [-8.34, 2.3, 15.54], [0.03, 5.01, 16.32], [-0.05, 2.75, 17.44], [-8.34, 5.29, 18.25], [-8.34, 1.24, 18.39], [-6.03, 0.55, 31.67], [-3.92, 4.12, 31.73], [-6.35, 5.57, 31.06], [-2.06, 5.15, 30.88], [-4.5, 4.94, 29.61], [-2.59, 3.32, 29.62], [-2.49, 5.93, 28.81], [-4.52, 2.42, 28.74], [-5.98, 0.6, 27.5], [-4.01, 4.21, 27.46], [-6.34, 5.57, 26.65], [-2.08, 5.12, 26.61], [-4.52, 4.96, 25.35], [-2.6, 3.32, 25.3], [-2.48, 5.93, 24.46], [-4.52, 2.43, 24.44], [-5.94, 0.62, 23.2], [-3.97, 4.2, 23.1], [-6.36, 5.55, 22.42], [-2.07, 5.07, 22.2], [-4.61, 5.04, 21.06], [-2.77, 3.72, 20.01], [-4.48, 0.21, 20.35], [-4.71, 2.55, 20.05], [-8.26, 4.51, 31.67], [-7.81, 2.14, 31.73], [-0.24, 3.59, 31.06], [-5.95, 3.17, 30.88], [-8.39, 2.96, 29.61], [-6.48, 1.34, 29.62], [-6.38, 3.95, 28.81], [-8.41, 0.44, 28.74], [-8.21, 4.56, 27.5], [-7.9, 2.23, 27.46], [-0.23, 3.59, 26.65], [-5.97, 3.14, 26.61], [-8.41, 2.98, 25.35], [-6.49, 1.34, 25.3], [-6.38, 3.94, 24.49], [-8.42, 0.45, 24.47], [-8.25, 4.56, 23.22], [-7.91, 2.24, 23.17], [-0.26, 3.58, 22.32], [-5.97, 3.16, 22.3], [-8.37, 2.99, 21.11], [-6.56, 1.4, 21.0], [-6.53, 4.02, 20.13], [-8.47, 0.45, 20.33], [-2.14, 2.53, 31.67], [-1.7, 0.16, 31.73], [-4.13, 1.61, 31.06], [0.17, 1.19, 30.88], [-2.28, 0.98, 29.61], [1.3, 5.3, 29.62], [-0.27, 1.97, 28.81], [-0.63, 4.39, 28.74], [-2.09, 2.58, 27.5], [-1.79, 0.25, 27.46], [-4.12, 1.61, 26.65], [0.14, 1.16, 26.61], [-2.29, 1.0, 25.35], [1.29, 5.3, 25.3], [-0.28, 1.97, 24.49], [-0.65, 4.42, 24.44], [-2.11, 2.56, 23.2], [-1.86, 0.26, 23.06], [-4.07, 1.73, 22.28], [0.09, 1.17, 22.32], [-2.37, 0.94, 20.78], [1.3, 5.28, 20.98], [-0.23, 2.02, 20.21], [-0.48, 4.25, 20.1]], "largest_force_eV_per_A": 0.019}, "run_times": ["structure search with the learned potential PET-MAD and D3 (120 atoms): 157 s on 16 vCPUs (Intel Xeon).", "r²SCAN+rVV10 relaxation of a slab in our DFT code, 5 runs (48 to 120 atoms): 41 to 333 s each on 16 vCPUs (AMD EPYC).", "r²SCAN+rVV10 single point of a slab in our DFT code, 5 runs (48 to 120 atoms): 41 to 288 s each on 16 vCPUs (AMD EPYC)."]}